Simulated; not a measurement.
{"material": "amorphous SiO₂/largely crystalline HfO₂ with an oxide layer of 75% Ce and 25% Ga", "family": "dipole layers between amorphous silica and largely crystalline hafnia", "design": {"dopant": "Ce", "codopant": "Ga", "share": 25}, "added_cations_1e14_per_cm2": {"Ce": 5.44, "Ga": 1.81}, "method": "Learned potentials made this structure. NEP89 quenched the two films, and PET-MAD relaxed them, and then, with every mass set to 25 u, melted the middle of the stack at 5000 K, held it at 3200 K for 4.5 ps, cooled it to 1400 K in 9 ps and then to 100 K, and relaxed it. r²SCAN at 500 eV (PAW, Γ point, dipole correction) then relaxed it for up to 12 steps, towards 0.12 eV/Å. Atoms tagged 0 stayed where the potentials put them, and those tagged 2 moved as one body. The undoped stacks' and crystalline oxides' values were calculated beforehand in the DFT code, with the same PAW files. A threshold shift is the vacuum step of a blank, which is the same stack with a layer of HfO₂, less this stack's.", "check_against_measurements": "This method missed its check: for six elements, differences between mean shifts were 0.32 V off, where 0.25 was allowed and predicting no change gives 0.44. That supports a large change's direction, and not its size. The other quantities are unchecked. No measured shift was compared for Ce. No measured shift was compared for Ga.", "limits": "There is no silicon channel, gate metal or fixed charge, and the layer was put at the interface by hand. The potentials have no explicit long-range electrostatics. PET-MAD's energies favour large dipoles more than r²SCAN's do, so it probably exaggerates differences between layers. The slab's free faces can set its gap. The melt's height is fixed by an assumed volume for each oxide, which the added thickness mostly repeats.", "note": "This is one small glass. Its step scatters from glass to glass by 0.6 to 1.2 V, depending on the layer, so only the mean of many is a prediction. A state's shares are as the DFT code divides it among the atoms, and another division would give other shares.", "zero_of_the_shifts": "The blank only adds HfO₂ to HfO₂, which should shift nothing, yet its vacuum step lies 0.26 ± 0.05 V from that of the stack with no layer, for an unknown cause. So the zero of these shifts is unsure by about that much, and those from the blank were mostly more negative than the measured ones.", "threshold_shift_of_all_cells_V": {"mean": -0.463, "standard_error": 0.065, "cells": 123, "mean_from_the_stack_with_no_layer": -0.201}, "r2SCAN": {"vacuum_step_hafnia_less_silica_eV": -1.629, "slab_gap_eV": 1.498, "highest_filled_state_shares": {"O": 0.88, "Si": 0.0, "Hf": 0.03, "Ce": 0.09, "Ga": 0.0}, "lowest_empty_state_shares": {"O": 0.03, "Si": 0.0, "Hf": 0.0, "Ce": 0.97, "Ga": 0.0}, "threshold_shift_V": 0.036, "largest_force_left_eV_per_angstrom": 0.961, "dopants": {"Ce": {"effective_coordination_number": 5.47, "oxygen_bond_angstrom": 2.24, "share_of_its_oxygens_on_Si": 0.33, "share_of_its_oxygens_on_Hf": 0.59}, "Ga": {"effective_coordination_number": 4.4, "oxygen_bond_angstrom": 1.876, "share_of_its_oxygens_on_Si": 0.44, "share_of_its_oxygens_on_Hf": 0.44}}, "Si_O_Si_bridges": 42, "oxygens_on_one_Si": 12, "O_O_bonds": 0}, "structure_from_the_learned_potentials": {"cell_angstrom": [10.5, 10.5, 29.0], "elements": "O O O Si O Si O Si O O O Si Si O Si O Si O O Si O O O Si Si O O O Si Si O Si O Si O Si O Si O Si O O Si O Si O O O O Si O O O O O O O O O O Si O Si O Si O O O O O Si O O O O O Hf O Hf Hf Hf Hf O O O O Hf O O Hf O O Hf O O Hf O O Hf O O O Hf O O O O Hf O Hf Hf O O O Hf O Hf O Hf O Hf O O Hf O O O O O O O O O O Hf Hf O Hf O Hf O O Hf O O Ce Ce O O Ga O O Ce O O Ce O O O Ce Ce O Ga O O O O", "tags": "00010110010111000001011011011100011010101001101101001010110000110101000111112111221121212222221222112111212122122211121211122221211211212212211211111111111111111111111", "positions_angstrom": [[5.747, 2.725, 7.494], [1.735, 3.892, 5.525], [0.318, 4.396, 7.672], [6.192, 3.08, 8.995], [6.294, 5.914, 7.354], [3.479, 4.064, 10.546], [2.047, 4.143, 9.728], [0.259, 4.372, 6.044], [9.318, 0.576, 5.264], [5.999, 7.797, 12.248], [5.131, 6.697, 5.258], [0.073, 8.412, 11.414], [0.757, 4.962, 9.147], [3.175, 2.973, 11.727], [8.843, 1.992, 5.924], [10.344, 5.91, 5.641], [7.461, 5.685, 8.456], [9.013, 8.357, 5.903], [1.593, 8.544, 7.628], [5.282, 9.107, 11.593], [6.5, 4.325, 5.303], [5.367, 8.899, 9.948], [2.071, 4.211, 13.94], [5.953, 2.95, 5.905], [1.526, 8.007, 9.107], [9.462, 6.645, 14.504], [3.918, 0.04, 8.49], [9.954, 5.113, 10.173], [8.812, 6.047, 10.9], [4.176, 8.939, 8.874], [9.634, 3.344, 5.434], [9.035, 6.769, 6.105], [1.346, 0.962, 8.296], [3.197, 3.162, 13.341], [6.252, 2.574, 12.325], [6.416, 5.857, 5.724], [0.359, 8.788, 9.866], [2.049, 9.017, 6.145], [6.714, 1.796, 9.838], [10.226, 0.905, 8.327], [7.493, 6.303, 9.947], [4.352, 7.884, 7.597], [3.193, 3.701, 6.253], [1.297, 6.448, 8.962], [8.547, 5.455, 13.918], [0.735, 9.336, 5.288], [2.944, 8.367, 9.751], [7.018, 5.268, 14.468], [9.304, 1.963, 7.493], [6.819, 1.377, 11.409], [8.743, 6.346, 7.678], [9.842, 10.011, 7.6], [1.543, 8.661, 14.396], [4.4, 3.028, 5.34], [6.114, 10.486, 11.795], [3.531, 5.275, 6.734], [4.806, 3.62, 9.667], [3.977, 5.456, 11.206], [7.236, 1.981, 5.589], [2.794, 10.474, 6.252], [9.833, 9.723, 6.0], [7.792, 6.409, 5.15], [9.893, 0.871, 11.56], [10.195, 9.824, 12.126], [3.943, 6.858, 6.36], [9.929, 1.009, 9.933], [7.516, 4.09, 8.773], [9.265, 7.494, 11.388], [2.828, 7.73, 5.547], [3.059, 2.506, 7.375], [2.815, 0.906, 7.605], [3.823, 9.258, 12.289], [2.171, 8.228, 20.169], [1.302, 7.579, 11.986], [3.865, 8.182, 18.118], [10.495, 1.701, 15.721], [0.468, 5.628, 23.42], [9.158, 2.59, 20.188], [2.536, 4.086, 18.499], [0.565, 1.728, 19.692], [2.219, 8.293, 22.315], [7.467, 5.629, 23.42], [10.301, 0.545, 18.355], [2.186, 10.46, 16.373], [7.469, 6.881, 21.836], [2.136, 0.396, 19.683], [9.217, 8.292, 22.318], [5.754, 0.16, 19.855], [7.466, 4.157, 22.032], [5.714, 3.041, 22.322], [0.467, 9.407, 22.032], [9.216, 4.481, 23.847], [7.469, 0.376, 23.426], [7.465, 1.63, 21.844], [5.745, 2.706, 20.194], [0.468, 0.376, 23.426], [5.722, 9.729, 23.847], [2.217, 4.479, 23.849], [2.265, 9.527, 18.166], [2.361, 2.875, 20.178], [7.47, 9.41, 22.028], [5.691, 7.798, 20.152], [7.598, 7.022, 19.623], [7.582, 0.103, 18.138], [5.712, 1.673, 23.798], [4.024, 0.134, 18.163], [2.216, 6.921, 23.787], [0.412, 7.203, 19.615], [5.717, 6.924, 23.79], [3.966, 5.629, 23.418], [9.016, 4.136, 18.594], [3.964, 4.156, 22.03], [9.215, 9.728, 23.85], [9.219, 1.671, 23.798], [0.292, 7.689, 15.63], [9.207, 8.24, 20.193], [5.838, 9.409, 18.091], [2.215, 1.669, 23.8], [9.051, 0.483, 16.733], [5.715, 4.483, 23.844], [4.074, 1.414, 19.751], [3.014, 1.724, 14.13], [5.516, 10.122, 16.25], [2.215, 3.038, 22.324], [0.467, 6.88, 21.834], [3.968, 6.881, 21.834], [2.22, 9.727, 23.845], [9.381, 4.788, 16.795], [9.22, 6.922, 23.792], [4.438, 5.379, 16.346], [1.909, 5.846, 19.264], [0.467, 1.629, 21.842], [4.078, 2.657, 18.136], [0.501, 3.364, 18.461], [9.215, 3.041, 22.323], [3.813, 6.934, 19.673], [3.964, 1.63, 21.842], [5.72, 8.293, 22.315], [9.49, 5.802, 19.6], [3.97, 0.376, 23.425], [3.972, 9.409, 22.031], [7.196, 5.202, 18.878], [7.302, 1.51, 19.669], [0.467, 4.156, 22.032], [7.889, 1.215, 15.25], [4.14, 1.181, 16.174], [0.441, 3.945, 15.641], [5.646, 2.724, 15.901], [4.302, 5.125, 19.063], [2.717, 8.017, 13.029], [8.2, 5.427, 12.277], [8.364, 1.265, 11.935], [5.472, 5.816, 12.709], [1.51, 6.12, 15.768], [9.198, 3.973, 14.136], [7.141, 2.775, 14.278], [7.14, 7.908, 17.957], [3.732, 6.716, 13.828], [4.542, 4.029, 13.742], [1.007, 0.396, 14.35], [5.731, 4.308, 17.473], [7.62, 2.731, 18.063], [3.126, 5.449, 15.07], [9.863, 9.546, 15.673], [0.398, 1.616, 12.576], [2.325, 3.645, 16.558], [0.719, 8.087, 17.751]]}, "structure_after_r2SCAN": {"cell_angstrom": [10.5, 10.5, 29.0], "elements": "O O O Si O Si O Si O O O Si Si O Si O Si O O Si O O O Si Si O O O Si Si O Si O Si O Si O Si O Si O O Si O Si O O O O Si O O O O O O O O O O Si O Si O Si O O O O O Si O O O O O Hf O Hf Hf Hf Hf O O O O Hf O O Hf O O Hf O O Hf O O Hf O O O Hf O O O O Hf O Hf Hf O O O Hf O Hf O Hf O Hf O O Hf O O O O O O O O O O Hf Hf O Hf O Hf O O Hf O O Ce Ce O O Ga O O Ce O O Ce O O O Ce Ce O Ga O O O O", "tags": "00010110010111000001011011011100011010101001101101001010110000110101000111112111221121212222221222112111212122122211121211122221211211212212211211111111111111111111111", "positions_angstrom": [[5.747, 2.725, 7.494], [1.735, 3.892, 5.525], [0.318, 4.396, 7.672], [6.181, 3.137, 8.974], [6.294, 5.914, 7.354], [3.528, 4.285, 10.42], [2.106, 4.348, 9.615], [0.259, 4.372, 6.044], [9.318, 0.576, 5.264], [6.103, 7.937, 12.182], [5.131, 6.697, 5.258], [0.079, 8.529, 11.414], [0.71, 5.031, 9.126], [3.249, 3.177, 11.574], [8.843, 1.992, 5.924], [10.344, 5.91, 5.641], [7.461, 5.685, 8.456], [9.013, 8.357, 5.903], [1.593, 8.544, 7.628], [5.34, 9.233, 11.543], [6.5, 4.325, 5.303], [5.411, 8.971, 9.911], [1.878, 4.396, 13.642], [5.953, 2.95, 5.905], [1.519, 8.092, 9.135], [9.524, 7.128, 14.314], [3.918, 0.04, 8.49], [9.924, 5.025, 10.192], [8.855, 6.062, 10.886], [4.196, 8.943, 8.864], [9.634, 3.344, 5.434], [9.035, 6.769, 6.105], [1.346, 0.962, 8.296], [3.083, 3.401, 13.157], [6.268, 2.74, 12.427], [6.416, 5.857, 5.724], [0.498, 9.023, 9.93], [2.049, 9.017, 6.145], [6.629, 1.895, 9.898], [10.226, 0.905, 8.327], [7.492, 6.266, 9.973], [4.352, 7.884, 7.597], [3.193, 3.701, 6.253], [1.026, 6.59, 9.038], [8.571, 5.91, 13.97], [0.735, 9.336, 5.288], [2.99, 8.297, 9.731], [7.032, 5.795, 14.519], [9.304, 1.963, 7.493], [6.783, 1.542, 11.466], [8.743, 6.346, 7.678], [9.842, 10.011, 7.6], [1.763, 8.9, 14.381], [4.4, 3.028, 5.34], [6.137, 10.618, 11.8], [3.531, 5.275, 6.734], [4.843, 3.831, 9.565], [4.026, 5.658, 11.112], [7.236, 1.981, 5.589], [2.794, 10.474, 6.252], [9.833, 9.723, 6.0], [7.792, 6.409, 5.15], [9.855, 0.936, 11.538], [10.04, 9.892, 12.122], [3.943, 6.858, 6.36], [9.867, 1.047, 9.912], [7.516, 4.09, 8.773], [9.353, 7.528, 11.189], [2.828, 7.73, 5.547], [3.059, 2.506, 7.375], [2.815, 0.906, 7.605], [3.871, 9.385, 12.187], [2.493, 9.034, 19.904], [1.301, 7.719, 12.03], [4.21, 9.021, 17.912], [10.653, 2.055, 15.583], [0.845, 6.55, 23.133], [9.556, 3.464, 19.883], [3.053, 4.965, 17.958], [0.976, 2.595, 19.402], [2.596, 9.214, 22.028], [7.844, 6.55, 23.133], [10.838, 1.133, 18.206], [2.429, 11.01, 16.177], [7.846, 7.802, 21.55], [2.514, 1.256, 19.583], [9.594, 9.213, 22.031], [6.062, 1.093, 19.605], [7.843, 5.078, 21.745], [6.092, 3.963, 22.035], [0.844, 10.329, 21.746], [9.593, 5.402, 23.56], [7.846, 1.298, 23.139], [7.842, 2.552, 21.558], [6.114, 3.645, 19.921], [0.845, 1.297, 23.14], [6.099, 10.651, 23.561], [2.594, 5.4, 23.563], [2.516, 10.315, 18.061], [2.728, 3.805, 19.805], [7.847, 10.331, 21.742], [6.067, 8.701, 19.842], [7.963, 7.949, 19.339], [7.905, 1.043, 17.995], [6.089, 2.594, 23.512], [4.234, 0.981, 17.945], [2.593, 7.842, 23.501], [0.789, 7.866, 19.414], [6.094, 7.845, 23.503], [4.343, 6.55, 23.131], [9.414, 5.096, 18.382], [4.341, 5.077, 21.743], [9.592, 10.649, 23.564], [9.596, 2.592, 23.512], [0.434, 7.893, 15.654], [9.615, 9.074, 19.888], [6.106, 10.298, 17.904], [2.592, 2.59, 23.514], [9.456, 0.783, 16.7], [6.092, 5.404, 23.557], [4.388, 2.313, 19.494], [3.06, 1.946, 13.901], [5.712, 10.966, 16.046], [2.592, 3.96, 22.038], [0.844, 7.802, 21.548], [4.345, 7.803, 21.548], [2.597, 10.648, 23.558], [9.934, 5.952, 16.712], [9.597, 7.843, 23.505], [4.305, 5.804, 16.393], [2.335, 6.592, 19.008], [0.844, 2.55, 21.556], [4.542, 3.488, 17.86], [0.845, 4.157, 18.037], [9.592, 3.962, 22.037], [4.181, 7.718, 19.405], [4.341, 2.551, 21.556], [6.097, 9.214, 22.029], [9.78, 6.53, 19.672], [4.347, 1.297, 23.139], [4.349, 10.33, 21.745], [7.618, 6.238, 18.329], [7.642, 2.47, 19.416], [0.844, 5.077, 21.746], [8.192, 1.313, 15.202], [4.276, 1.98, 15.939], [0.661, 4.261, 15.576], [6.104, 3.288, 15.691], [4.782, 5.97, 18.779], [2.772, 8.181, 12.991], [8.271, 5.549, 12.33], [8.358, 1.46, 11.948], [5.567, 5.973, 12.573], [1.753, 6.323, 15.6], [9.229, 4.464, 14.413], [7.591, 2.871, 14.197], [7.636, 8.99, 17.712], [3.88, 6.896, 13.671], [4.349, 4.282, 13.793], [1.216, 0.572, 14.258], [6.172, 5.064, 17.105], [8.004, 3.723, 17.798], [3.293, 5.564, 14.834], [10.13, 9.809, 15.601], [0.418, 1.691, 12.471], [2.692, 3.8, 16.172], [1.072, 8.686, 17.567]]}, "run_times": ["melt and quench of 2 cells with the learned potential PET-MAD, 64 runs (167 atoms): 2,063 to 5,001 s each on 4 vCPUs (AMD EPYC, Intel Xeon).", "r²SCAN relaxation, 128 runs (167 atoms): 434 to 13,799 s each on 16 vCPUs (AMD EPYC, Intel Xeon).", "HSE06 single point, 4 runs (167 atoms): 563 to 1,136 s each on 16 vCPUs (AMD EPYC, Intel Xeon)."]}